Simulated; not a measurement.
{"formula": "Na5Fe2(CO3)2(PO4)2", "space_group": "Pm", "property": "refractive index and optical absorption", "method": {"name": "r²SCAN+U by independent particles, moved to HSE06's gap, without excitons, local fields, phonons or spin–orbit coupling", "program": "dft", "known_error": "We have no test on magnets, and in our tests on 54 other crystals with direct gaps over 1.2 eV, it missed the refractive index measured below the gap by 3% on average."}, "notes": ["In a magnet one shift for all transitions is crude, and those within an ion's own shell, which colour many such crystals, are missing.", "The onsets share the error of HSE06's gap. In our tests on 44 magnetic insulators of 3d metals, HSE06 missed the measured gap, mostly an edge of absorption, by 0.7 eV on average, and was usually too wide.", "The remaining notes are on the crystal's structure and ground state.", "In our tests on oxides, the gap in r²SCAN with a U missed measured ones by 0.5 eV on average, and was about as often too wide as too narrow.", "r²SCAN+U can choose the wrong magnetic order, or give one to a crystal that really has none."], "caution": "Some of these results are doubtful; see the notes after them.", "structure": {"cell": {"a": 5.137, "b": 6.549, "c": 8.946, "beta": 90.61}, "sites": [["Na", "1a", 0, 0, 0], ["Na", "2c", 0.0087, 0.2549, 0.6773], ["Na", "2c", 0.5183, 0.2474, 0.1711], ["Fe", "1a", 0.5489, 0, 0.5655], ["Fe", "1b", 0.9805, 0.5, 0.277], ["C", "1a", 0.4915, 0, 0.8584], ["C", "1b", 0.0318, 0.5, 0.9987], ["P", "1a", 0.0665, 0, 0.3393], ["P", "1b", 0.4787, 0.5, 0.5008], ["O", "1a", 0.2846, 0, 0.7761], ["O", "1a", 0.3657, 0, 0.3495], ["O", "1a", 0.4747, 0, 0.0013], ["O", "1a", 0.7163, 0, 0.7955], ["O", "1a", 0.9464, 0, 0.4941], ["O", "1b", 0.0647, 0.5, 0.8611], ["O", "1b", 0.1779, 0.5, 0.4667], ["O", "1b", 0.2257, 0.5, 0.0961], ["O", "1b", 0.6156, 0.5, 0.3465], ["O", "1b", 0.8051, 0.5, 0.0619], ["O", "2c", 0.5506, 0.3094, 0.5888], ["O", "2c", 0.9762, 0.1884, 0.2457]], "relaxed_in": "r²SCAN+U (U = 2.5 eV on Fe)", "starting_structure": "a calculated one from the Materials Project"}, "values": {"refractive_index_at_long_wavelengths": 1.65, "electronic_permittivity": 2.72, "refractive_index_at_589_nm": 1.69, "refractive_index_at_589_nm_by_polarisation": {"at 7° from b": 1.63, "nearly perpendicular to the bc plane": 1.67, "at 3° from c": 1.75}, "birefringence_at_long_wavelengths": 0.1, "birefringence_at_589_nm": 0.113, "abbe_number": null, "onset_of_direct_absorption_at_1_per_μm_eV": 2.39, "onset_above_band_gap_eV": 1.17, "onset_of_direct_absorption_at_10_per_μm_eV": 4.11, "direct_absorption_at_589_nm_per_μm": 0.014, "efficiency_of_an_ideal_solar_cell_0.5_μm_thick_by_direct_absorption_percent": 2.7}, "ground_state": {"method": "r²SCAN+U", "program": "dft", "energy_above_hull_meV_per_atom": 7, "magnetic_order": "antiferromagnetic"}, "notes_on_the_results": {"notes": ["Every transition is moved up by 0.51 eV, which makes the least direct gap 1.23 eV, as in HSE06. That is also its band gap, to within 0.02 eV.", "The transition across r²SCAN+U's least direct gap is forbidden or nearly so: its Kane energy 2|p|²/m is under 0.01 eV. No transition at that point up to 3.0 eV higher has a mean Kane energy of 1 eV.", "Direct absorption that is under 1 per μm, but can still matter in a thick piece, begins at the least direct gap of 1.23 eV.", "Some polarisation reaches 1 per μm at 2.36 eV, but from 2.44 to 3.20 eV none does, and only at 3.48 eV do they all. The first polarisation lies at 38° from b and the last at 41° from a, 50° apart. In between, the strongest absorption falls back to 0.01 per μm, at 2.58 eV.", "Up to 8 eV, the mean ε₂, smoothed by 0.1 eV, has peaks of 1.6 at 4.2 eV, 0.48 at 5.3 eV and 0.65 at 6.1 eV.", "Light of 589 nm lies above the direct gap, so the index there is the real part of a complex one, which we haven't tested and which can change fast with the wavelength. The mean index rises by 0.0236 from 656 to 486 nm, for an Abbe number of 29.0, which doesn't count, since the crystal absorbs at or near those wavelengths.", "Sunlight (AM1.5G) offers 39.3 mA/cm² above the band gap of 1.21 eV, of which a film 500 nm thick on a mirror, with no reflection at its front, absorbs 3.4. With only the radiative loss of a perfect absorber with that gap, a film's efficiency would be 2.7%.", "A weaker band lies below the main absorption, and the onset at 1 per μm may be either's."]}, "run_times": {"this_property": ["HSE06 single point with band energies, 2 runs (50 atoms, 12 k-points, bands at 4 k-points, spin-polarised): 2.6 to 5.0 min each on 32 vCPUs (Intel Xeon).", "PBEsol+U single point, 2 runs (50 atoms, 6 k-points, spin-polarised): 37 to 50 s each on 4 vCPUs (Intel Xeon).", "PBEsol+U search for the lowest filling of the orbitals (50 atoms, 6 k-points, spin-polarised, light settings): 6.5 min on 4 vCPUs (Intel Xeon).", "r²SCAN+U single point with independent-particle optics (50 atoms, 72 k-points, 335 bands, k·p interpolation between the k-points, spin-polarised): 13 min on 16 vCPUs (Intel Xeon).", "r²SCAN+U single point with independent-particle optics (50 atoms, 72 k-points, 1 k-point for the optics, 82 empty bands, spin-polarised): 14 min on 16 vCPUs (Intel Xeon).", "Together these used 12 vCPU-hours."]}}